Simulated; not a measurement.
{"formula": "Ba5Sb3F", "space_group": "I4/mcm", "property": "barrier to an ion's migration", "of": {"ion": "F", "charge": -1, "mechanism": "vacancy", "path": "the easiest"}, "method": {"name": "HSE06 in a supercell, on paths from nudged elastic bands in the learned potential PET-MAD", "program": "The DFT code, with UPET 0.3.1 and ASE 3.30 for the paths", "known_error": "In our tests on 21 barriers of charged defects in insulators, nearly all of them vacancies, HSE06 missed the measured one by 0.16 eV on average and was too low in 17, where r²SCAN missed by 0.13 eV."}, "notes": ["The barrier is the least energy, above the lowest form of one isolated vacancy, at which the hops that were found join into an endless path. The energy to make the vacancy, its binding to other defects, and zero-point motion are left out.", "The potential's own figures and the size corrections come from structures that the learned potential PET-MAD relaxed and DFT didn't. The potential was trained on r²SCAN, and has no notion of charge.", "Each energy has its own size correction, for the strain between the defect and its periodic copies, which the potential finds in a cell of 288 atoms. By a sum over point charges, the charge's interaction with its copies makes the barrier too high by about 0.5 eV divided by the static permittivity, which wasn't calculated.", "HSE06 samples the supercell's whole zone with a mesh of 2 k-points.", "The search follows a limited number of forms and hops, and can miss a lower path.", "Fixed settings of the search for hops, unless a run says otherwise: BFGS relaxes the defect's forms to 0.015 eV/Å or for 150 steps, whichever comes first. Each hop is first relaxed halfway along, in up to 5 of the roomiest ways past the atoms in between. Only hops that may bear on a barrier, and a few more, get a band, by one of those ways. Another way gets one only if its middle lies below that band's top, so a lower way can be missed. A band starts with 5 to 9 images between its ends, and has springs of 1 eV/Å² and the improved tangent. FIRE moves it to 0.3 eV/Å or for 25 steps, and then, with its top image climbing and looser limits for the others, to 0.04 eV/Å or for 80 steps. A band that passes a resting place is split there. A top image that hasn't settled is then moved on its own, by BFGS. A hop is given up if its ends relax to other places, if over 0.12 eV/Å is left on its top image, or if an atom jumps over 2.2 Å between images. In a larger cell BFGS relaxes each form and saddle to 0.01 eV/Å or for 110 steps, with a saddle kept from moving along its unstable mode, or along its band if none is found. It counts as lost there if its fastest atom's distance to one of its 4 nearest neighbours changes by over 0.3 Å. Any band still running 120 minutes into the search is stopped, and so is any relaxation at 180 minutes.", "Fixed settings of the denser bands in PET-MAD: up to 12 hops that still have no saddle, and may decide the easiest path or the barrier that was asked for, get such bands from two starts, and keep the lower. Those have 7 to 35 images between their ends, whatever number the run has set, and springs of 5 eV/Å². FIRE moves them whole for up to 250 steps, and only then do their top images climb, by BFGS. They are given up 220 minutes into the search, and in this potential the search's other two limits on time are 180 minutes longer than usual.", "Fixed settings of DFT's correction of a hop: it takes up to 10 quasi-Newton steps, which start from the potential's force constants and move no atom over 0.2 Å. They end once the next is predicted to change the energy by under 0.02 eV, or 0.06 after the last that is allowed, and that change is added. A saddle whose first forces reach 0.15 eV/Å (rms) is also tested by a step off it, if any step is left. HSE06 takes its own such steps after the semilocal functional's, from that one's geometry and force constants wherever it has settled the cell.", "The values leave out spin–orbit coupling.", "The remaining notes are on the crystal's structure and ground state.", "Without spin–orbit coupling, a narrow gap in r²SCAN+rVV10 of a compound of Sb, Te, Hg or Tl can be too wide as well as too narrow.", "With spin–orbit coupling a gap in r²SCAN+rVV10 is usually too narrow, so it needn't be nearer the real one than the gap without."], "caution": "Some of these results are doubtful; see the notes after them.", "values": {"barrier_eV": 2.06, "path_crosses_the_crystal": "in the ab plane", "hops_calculated_in_DFT": [{"between": "two F sites", "length_Å": 6.65, "direction": "along ⟨110⟩", "saddle_above_the_lowest_form_eV": 2.06}, {"between": "two F sites", "length_Å": 9.4, "direction": "along a", "saddle_above_the_lowest_form_eV": 2.17}], "neighbours_of_the_moving_ion": {"at_the_limiting_saddle": "2 Ba at 2.37 Å and 1 Sb at 3.34 Å", "nearest_other_atom_there": "Ba at 3.76 Å", "nearest_Ba_there_had_they_not_moved": "2.16 Å", "nearest_Ba_when_it_is_on_its_lattice_site": "4 at 2.62 Å"}, "size_correction_in_the_barrier_eV": 0.08, "by_the_learned_potential_alone": {"barrier_eV": 2.11, "energies_along_the_limiting_hop_without_size_correction_eV": [0.0, 0.24, 0.67, 0.98, 1.56, 2.03, 1.51, 0.97, 0.67, 0.24, 0.01], "limiting_hop_bows_by_Å": 0.7}}, "structure": {"cell": {"a": 9.401, "c": 15.391}, "sites": [["Ba", "4c", 0, 0, 0], ["Ba", "16l", 0.1532, 0.6532, 0.1426], ["Sb", "4a", 0, 0, 0.25], ["Sb", "8h", 0.3488, 0.8488, 0], ["F", "4b", 0, 0.5, 0.25]], "relaxed_in": "r²SCAN+rVV10", "starting_structure": "a guess, made by putting other elements into another crystal's structure, and relaxing or resizing it with learned potentials"}, "ground_state": {"method": "r²SCAN+rVV10", "program": "dft", "energy_above_hull_meV_per_atom": 0, "magnetic_order": "none"}, "notes_on_the_results": {"notes": ["The supercell has 72 atoms and repeats every 13.3 Å, with the crystal's lattice held. The vacancy is made by removing F⁻, against a uniform background charge, so no polaron goes with it. The lattice is r²SCAN+rVV10's, and HSE06's own could give another barrier. Nothing is added to HSE06 for the dispersion forces that the ground state's method has. The potential has no notion of charge, so its own energies may be those of another charge.", "In PET-MAD the perfect supercell is slightly unstable: relaxed from small random shifts, its atoms end up to 0.17 Å from their sites, and its energy falls by 0.8 meV per atom, or 0.06 eV in all. The hops are those of the distorted supercell, with one of each kind standing for the rest.", "For comparison, r²SCAN+rVV10 by the DFT code puts the limiting saddle 2.11 eV above the same form of the vacancy, with the same correction for the cell's size, where HSE06 has 2.06.", "On the vacancy and the saddle as r²SCAN+rVV10 had relaxed them, HSE06 found forces of 0.05 and 0.05 eV/Å (rms), for which the change from relaxing, under 0.02 eV, was only estimated.", "Of 4 candidate hops, the potential has a finished band for each. With no correction for the cell's size, it has the limiting hop's top at 2.03 eV. The lowest hops that this calculation left to the potential are one of 10.17 Å along ⟨111⟩, with its top at 3.03 eV by a path that bows 4.1 Å; one of 7.70 Å along c, at 3.06 eV by a path that bows 2.9 Å.", "HSE06's barrier was sought only for the easiest path. In the semilocal functional, the easiest path takes 2.11 eV, and joining hops into one network in all three directions takes 2.87 eV without a size correction, by a calculation that rests partly on structures which only the potential relaxed. The search tries no hop longer than 10.8 Å, and the 2.87 eV hop is nearly that long, so it may have missed a lower path. As the potential relaxes it, the path of the 2.87 eV hop bows 4.1 Å, so there may be other ways between its ends, which weren't followed.", "In the supercell the potential has 2.03 eV for the saddle that limits its own easiest path, and on the same structures, with no atom moved, a second potential, PET-OMat, has 1.73 eV."]}, "run_times": {"this_property": ["HSE06 single point (18 atoms, 2×2×2 k-mesh): 12 s on 16 vCPUs (AMD EPYC).", "HSE06 single point, 3 runs (71 atoms, 2 k-points, charged cell): 1.7 to 1.8 min each on 32 vCPUs (AMD EPYC), summing to 5.2 min.", "r²SCAN+rVV10 single point (18 atoms, 2×2×2 k-mesh): 11 s on 4 vCPUs (AMD EPYC).", "r²SCAN+rVV10 single point, 6 runs (71 atoms, 2 k-points, charged cell): 18 to 22 s each on 16 vCPUs (AMD EPYC), summing to 2.0 min.", "The learned potential PET-MAD, relaxations and nudged elastic bands for a vacancy's hops, then single points of the smaller cell in PET-OMat (71 atoms, at least 4 paths, minima and saddles relaxed again with 287 atoms): 28 min on 16 vCPUs (AMD EPYC).", "The learned potential PET-MAD, finite-difference Hessian to precondition DFT's steps, 3 runs (71 atoms): 44 to 47 s each on 4 vCPUs (AMD EPYC), summing to 2.3 min.", "Together these used 11 vCPU-hours."]}}